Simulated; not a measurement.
{"formula": "Sr4Nb2O9", "space_group": "P1", "property": "electric field gradients and quadrupole couplings", "method": {"name": "r²SCAN", "program": "dft", "known_error": "In our tests on 74 crystals, 83 quadrupole couplings of various elements lay typically 10% from the measured ones, and within 25% four times in five, though small ones can be far off."}, "notes": ["The gradients are for atoms at rest. Vzz is the tensor's principal value of largest size. A coupling is the size of eQVzz/h, for the isotope's tabulated quadrupole moment Q (Stone, IAEA, INDC(NDS)-0833, 2021). A site's number counts its element's sites in the structure's order.", "The remaining notes are on the crystal's structure and ground state.", "The gap in r²SCAN is typically 20 to 30% too narrow, by our tests."], "caution": "Some of these results are doubtful; see the notes after them.", "values": {"sites": {"Sr1": {"Vzz_1e21_V_per_m2": -3.46, "asymmetry": 0.41, "isotope": "87Sr", "quadrupole_coupling_size_MHz": 25.5, "highest_NQR_line_MHz": 4.2}, "Sr2": {"Vzz_1e21_V_per_m2": -6.38, "asymmetry": 0.54, "isotope": "87Sr", "quadrupole_coupling_size_MHz": 47.1, "highest_NQR_line_MHz": 7.66}, "Sr3": {"Vzz_1e21_V_per_m2": 7.64, "asymmetry": 0.95, "isotope": "87Sr", "quadrupole_coupling_size_MHz": 56.4, "highest_NQR_line_MHz": 8.67}, "Sr4": {"Vzz_1e21_V_per_m2": -6.37, "asymmetry": 0.58, "isotope": "87Sr", "quadrupole_coupling_size_MHz": 46.9, "highest_NQR_line_MHz": 7.61}, "Sr5": {"Vzz_1e21_V_per_m2": 7.64, "asymmetry": 0.64, "isotope": "87Sr", "quadrupole_coupling_size_MHz": 56.4, "highest_NQR_line_MHz": 9.08}, "Sr6": {"Vzz_1e21_V_per_m2": -4.46, "asymmetry": 0.38, "isotope": "87Sr", "quadrupole_coupling_size_MHz": 32.9, "highest_NQR_line_MHz": 5.42}, "Sr7": {"Vzz_1e21_V_per_m2": 10.1, "asymmetry": 0.98, "isotope": "87Sr", "quadrupole_coupling_size_MHz": 74.8, "highest_NQR_line_MHz": 11.4}, "Sr8": {"Vzz_1e21_V_per_m2": 8.73, "asymmetry": 0.69, "isotope": "87Sr", "quadrupole_coupling_size_MHz": 64.4, "highest_NQR_line_MHz": 10.3}, "Nb1": {"Vzz_1e21_V_per_m2": -5.2, "asymmetry": 0.86, "Vzz_axis": "at 71° to its shortest bond (to O)", "isotope": "93Nb", "quadrupole_coupling_size_MHz": 40.2, "highest_NQR_line_MHz": 6.28}, "Nb2": {"Vzz_1e21_V_per_m2": -6.58, "asymmetry": 0.73, "Vzz_axis": "at 20° to its shortest bond (to O)", "isotope": "93Nb", "quadrupole_coupling_size_MHz": 50.9, "highest_NQR_line_MHz": 8.1}, "Nb3": {"Vzz_1e21_V_per_m2": 4.84, "asymmetry": 0.64, "Vzz_axis": "at 49° to its shortest bond (to O)", "isotope": "93Nb", "quadrupole_coupling_size_MHz": 37.5, "highest_NQR_line_MHz": 6.03}, "Nb4": {"Vzz_1e21_V_per_m2": -3.76, "asymmetry": 0.98, "isotope": "93Nb", "quadrupole_coupling_size_MHz": 29.1, "highest_NQR_line_MHz": 4.45}, "O1": {"Vzz_1e21_V_per_m2": 1.59, "asymmetry": 0.65, "isotope": "17O", "quadrupole_coupling_size_MHz": 0.983, "highest_NQR_line_MHz": 0.276}, "O2": {"Vzz_1e21_V_per_m2": -1.07, "asymmetry": 0.37, "isotope": "17O", "quadrupole_coupling_size_MHz": 0.665, "highest_NQR_line_MHz": 0.194}, "O3": {"Vzz_1e21_V_per_m2": 2.14, "asymmetry": 0.62, "isotope": "17O", "quadrupole_coupling_size_MHz": 1.32, "highest_NQR_line_MHz": 0.373}, "O4": {"Vzz_1e21_V_per_m2": -2.3, "asymmetry": 0.67, "isotope": "17O", "quadrupole_coupling_size_MHz": 1.42, "highest_NQR_line_MHz": 0.397}, "O5": {"Vzz_1e21_V_per_m2": 2.2, "asymmetry": 0.2, "isotope": "17O", "quadrupole_coupling_size_MHz": 1.36, "highest_NQR_line_MHz": 0.405}, "O6": {"Vzz_1e21_V_per_m2": -1.78, "asymmetry": 0.97, "isotope": "17O", "quadrupole_coupling_size_MHz": 1.1, "highest_NQR_line_MHz": 0.294}, "O7": {"Vzz_1e21_V_per_m2": -1.7, "asymmetry": 0.39, "isotope": "17O", "quadrupole_coupling_size_MHz": 1.05, "highest_NQR_line_MHz": 0.308}, "O8": {"Vzz_1e21_V_per_m2": -1.83, "asymmetry": 0.37, "isotope": "17O", "quadrupole_coupling_size_MHz": 1.13, "highest_NQR_line_MHz": 0.331}, "O9": {"Vzz_1e21_V_per_m2": -3.14, "asymmetry": 0.54, "isotope": "17O", "quadrupole_coupling_size_MHz": 1.94, "highest_NQR_line_MHz": 0.555}, "O10": {"Vzz_1e21_V_per_m2": 1.73, "asymmetry": 0.43, "isotope": "17O", "quadrupole_coupling_size_MHz": 1.07, "highest_NQR_line_MHz": 0.31}, "O11": {"Vzz_1e21_V_per_m2": 2.2, "asymmetry": 0.68, "isotope": "17O", "quadrupole_coupling_size_MHz": 1.36, "highest_NQR_line_MHz": 0.38}, "O12": {"Vzz_1e21_V_per_m2": 1.54, "asymmetry": 0.66, "isotope": "17O", "quadrupole_coupling_size_MHz": 0.951, "highest_NQR_line_MHz": 0.266}, "O13": {"Vzz_1e21_V_per_m2": 2.69, "asymmetry": 0.59, "isotope": "17O", "quadrupole_coupling_size_MHz": 1.67, "highest_NQR_line_MHz": 0.472}, "O14": {"Vzz_1e21_V_per_m2": 1.51, "asymmetry": 0.64, "isotope": "17O", "quadrupole_coupling_size_MHz": 0.937, "highest_NQR_line_MHz": 0.263}, "O15": {"Vzz_1e21_V_per_m2": 1.45, "asymmetry": 0.99, "isotope": "17O", "quadrupole_coupling_size_MHz": 0.9, "highest_NQR_line_MHz": 0.239}, "O16": {"Vzz_1e21_V_per_m2": 1.8, "asymmetry": 0.3, "isotope": "17O", "quadrupole_coupling_size_MHz": 1.12, "highest_NQR_line_MHz": 0.329}, "O17": {"Vzz_1e21_V_per_m2": 1.5, "asymmetry": 0.67, "isotope": "17O", "quadrupole_coupling_size_MHz": 0.927, "highest_NQR_line_MHz": 0.259}, "O18": {"Vzz_1e21_V_per_m2": -1.81, "asymmetry": 0.16, "isotope": "17O", "quadrupole_coupling_size_MHz": 1.12, "highest_NQR_line_MHz": 0.335}}}, "structure": {"cell": {"a": 5.833, "b": 5.82, "c": 14.698, "alpha": 89.24, "beta": 88.17, "gamma": 59.99}, "sites": [["Sr", "1a", 0, 0, 0], ["Sr", "1a", -0.0026, -0.0077, 0.7401], ["Sr", "1a", 0.3098, 0.3381, 0.3152], ["Sr", "1a", 0.3277, 0.327, 0.8259], ["Sr", "1a", 0.6143, 0.6957, 0.4152], ["Sr", "1a", 0.6274, 0.6641, 0.1566], ["Sr", "1a", 0.6444, 0.6934, 0.6544], ["Sr", "1a", 0.9227, 0.0426, 0.4934], ["Nb", "1a", 0.3142, 0.3306, 0.0753], ["Nb", "1a", 0.2934, 0.3478, 0.5795], ["Nb", "1a", 0.6746, 0.6579, 0.9129], ["Nb", "1a", 0.9595, 0.0029, 0.242], ["O", "1a", -0.0444, 0.4827, 0.0257], ["O", "1a", -0.0262, 0.6017, 0.5139], ["O", "1a", 0.1798, 0.6573, 0.1544], ["O", "1a", 0.1062, 0.561, 0.6908], ["O", "1a", 0.1881, 0.1486, 0.172], ["O", "1a", 0.183, 0.0841, 0.6084], ["O", "1a", 0.2042, 0.8321, 0.3335], ["O", "1a", 0.4235, 0.7991, 0.8219], ["O", "1a", 0.4478, 0.1344, 0.4617], ["O", "1a", 0.4353, 0.4959, -0.0177], ["O", "1a", 0.4486, -0.0107, 0.0032], ["O", "1a", 0.5107, 0.4988, 0.5396], ["O", "1a", 0.5915, 0.138, 0.6695], ["O", "1a", 0.6663, 0.1804, 0.1331], ["O", "1a", 0.8889, 0.3195, 0.8617], ["O", "1a", 0.739, 0.8681, 0.2793], ["O", "1a", 0.8759, 0.8077, 0.8755], ["O", "1a", 0.7629, 0.3327, 0.3022]], "relaxed_in": "r²SCAN", "starting_structure": "a calculated one from the Materials Project"}, "ground_state": {"method": "r²SCAN", "program": "dft", "energy_above_hull_meV_per_atom": 37, "magnetic_order": "none"}, "notes_on_the_results": {"notes": ["By Löwdin's projections, Nb1's d orbitals hold 3.05 electrons, and dxy + dx²−y² − (dxz + dyz)/2 − dz² is −0.03, with z along the axis of Vzz; Nb2's d orbitals hold 3.04 electrons, and dxy + dx²−y² − (dxz + dyz)/2 − dz² is −0.04, with z along the axis of Vzz; Nb3's d orbitals hold 3.10 electrons, and dxy + dx²−y² − (dxz + dyz)/2 − dz² is +0.05, with z along the axis of Vzz. These counts move charge from anions to cations, so they compare only between sites with like neighbours, and to about 0.03 electron. A positive imbalance makes Vzz more positive, but uneven p orbitals, which aren't counted, often outweigh it.", "Where the asymmetry is near 1, Vzz's sign and axis say little.", "The remaining notes are on the crystal's structure and ground state.", "The crystal's relaxation moved far from the starting structure.", "Started from a learned potential's guess instead, DFT relaxes the crystal into another form, with space group P-1 and 14.47 Å³ per atom, which is 8 meV per atom lower.", "The crystal lies 37 meV per atom above another structure of this formula, one from the Materials Project in space group P6_3/m."]}, "run_times": {"this_property": ["r²SCAN single point with electric field gradients (30 atoms, 112 k-points): 34 s on 16 vCPUs (AMD EPYC).", "r²SCAN single point (30 atoms, 112 k-points): 54 s on 16 vCPUs (AMD EPYC).", "Together these used 23 vCPU-minutes."]}}